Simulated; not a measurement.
{"material": "Fd-3m LaNi₂(100) on P2₁/m Pt₆Si₅(001)", "family": "joints between two conductors", "design": {"substrate": "Pt6Si5", "film": "LaNi2", "fit": 1}, "method": "One abrupt interface between two stoichiometric slabs in vacuum, at 0 K, with the film strained to the substrate. Indices are on the axes of each space group's standard setting. Each crystal was relaxed beforehand in r²SCAN+rVV10 in VASP. The learned potential PET-MAD ranked its faces and endings, and with D3 chose the arrangement, and but for magnetic metals and some other magnets set the film's thinning and inner displacements and each slab's far face, which DFT holds as they are. r²SCAN+rVV10 in our DFT code (PAW, 480 eV, dipole correction) relaxed up to 6 Å on each side of the interface, and the same atoms of each slab alone, for up to three pairs of endings. The values are those of the pair with the highest work of separation less the cost of its two cuts, which is the potential's less what the bare slabs gain in DFT.", "check_against_measurements": {"summary": "The works were compared with published values for 30 pairs. The 6 pairs of solid elements, whose values rest on estimated surface energies, were 0.27 J/m² off (root mean square), but the 24 of a metal on a carbide, nitride or boride, mostly measured as liquid drops and then raised by 28% (the median by which the solid metals' calculated surface energies exceed their liquids' measured surface tensions), were 1.3 J/m² too high on average, and their differences hardly beat predicting none (1.15 against 1.26 J/m²). The work functions of 41 faces, nearly all of elements, were 0.31 eV off, and 0.11 eV too low on average. Works between other compounds, and the distance, are unchecked. About a fifth of the library was added after this comparison: most of its magnets, ordered alloys and semimetals, every crystal of over 24 atoms, and those with Pr, Nd or a noble gas.", "properties": {"work of separation": {"bar": "missed, with an error in a change of 1.18 J/m², against a bar of 0.45 and 1.44 for predicting no change", "least_change_taken_as_resolved": "1.45 J/m²"}, "contact potential": {"bar": "missed, with an error in a change of 0.41 eV, against a bar of 0.30 and 0.82 for predicting no change", "least_change_taken_as_resolved": "0.45 eV"}}}, "warnings": ["Nothing tests how far the two crystals would react in time, or whether this interface could be grown. Other faces, endings or oxygen contents can give very different values."], "caution": "Some of these results are doubtful; see the notes after them.", "substrate": {"formula": "Pt6Si5", "space_group": "P2_1/m", "lattice_lengths_A": [6.174, 3.518, 15.455], "face": "(001)", "cells_in_the_ending": 1, "outer_planes_before_relaxing": "Si, PtSi at 0.8 Å, Pt₂ at 2.5 Å", "on_the_relaxed_bare_face": "each element's outermost atom lies at a depth of 0.0 Å for Si and 0.6 Å for Pt", "bare_work_function_eV": 5.16}, "film": {"formula": "LaNi2", "space_group": "Fd-3m", "lattice_lengths_A": [7.277, 7.277, 7.277], "face": "(100)", "cells_in_the_ending": 1, "outer_planes_before_relaxing": "Ni₂, La at 0.9 Å, Ni₂ at 1.8 Å, La at 2.7 Å", "on_the_relaxed_bare_face": "each element's outermost atom lies at a depth of 0.0 Å for La and 0.0 Å for Ni", "note": "The lattice lengths are the unstrained crystal's, and the bare levels the strained film's.", "bare_work_function_eV": 3.45}, "fit": "5 cells of LaNi₂(100) on 6 of Pt₆Si₅(001), with [001] along [1-10], in 130.3 Å² and 237 atoms; the film is strained by +0.9% and −2.4% in the plane and +1.2% along its normal", "values": {"work_of_separation_J_per_m2": 3.64, "shortest_distance_across_A": 2.17, "contact_potential_eV": -1.7}, "standard_errors": {}, "definitions": {"work_of_separation_J_per_m2": "The energy to part the interface into two relaxed slabs, with the film still strained.", "shortest_distance_across_A": "The shortest distance between an atom of the substrate and one of the film.", "contact_potential_eV": "The film's work function less the substrate's, on the bare faces that join."}, "search": ["the learned potential PET-MAD, with D3's dispersion, relaxed 96 placings of 9 pairs of endings, and has a work of separation of 3.80 J/m² for this one", "Pt₆Si₅ ends, before relaxing and in one cell of its face, in Si, PtSi at 0.8 Å, Pt₂ at 2.5 Å", "LaNi₂ ends, before relaxing and in one cell of its face, in Ni₂, La at 0.9 Å, Ni₂ at 1.8 Å, La at 2.7 Å"], "other_endings": ["in the same DFT with LaNi₂ ending in La, Ni₂ at 0.9 Å, La at 1.8 Å, Ni₂ at 2.7 Å, which ranks 0.16 J/m² behind: contact potential −2.52 eV and work of separation 3.34 J/m², with a bare work function of 2.64 eV for LaNi₂ and Ni–Si nearest across (its joined cell's furthest atom, of Si, moved 3.23 Å; less sure, for a rearranged joined cell, a rearranged bare slab and the start of a reaction or of mixing)", "in the same DFT with Pt₆Si₅ ending in PtSi, Pt at 0.4 Å, Pt at 2.0 Å, PtSi at 2.3 Å and LaNi₂ ending in La, Ni₂ at 0.9 Å, La at 1.8 Å, Ni₂ at 2.7 Å, which ranks 0.23 J/m² behind: contact potential −2.57 eV and work of separation 3.31 J/m², with a bare work function of 5.21 eV for Pt₆Si₅, a bare work function of 2.64 eV for LaNi₂ and Ni–Si nearest across (its joined cell's furthest atom, of Pt, moved 3.25 Å; less sure, for a rearranged joined cell, a rearranged bare slab and the start of a reaction or of mixing)"], "bonding": "shortest distance across 2.17 Å (Ni–Si, the film's atom first); contacts within 1.17 times their covalent radii and 0.7 Å of both atoms' shortest: Ni–Si 16.9 per nm² at 2.17–2.63 Å, Ni–Pt 7.7 per nm² at 2.52–2.88 Å, La–Pt 3.8 per nm² at 2.95–3.37 Å, La–Si 1.5 per nm² at 3.01–3.10 Å", "structure": {"cell_A": [[3.518, 6.174, 0.0], [-17.591, 6.174, 0.0], [0.0, 0.0, 40.32]], "symbols": "Pt Si Pt Pt Si Pt Si Pt Si Pt Pt Si Si Pt Pt Si Si Pt Pt Si Pt Si Pt Si Pt Pt Si Pt Si Pt Si Pt Pt Si Si Pt Pt Si Si Pt Pt Si Pt Si Pt Si Pt Pt Si Pt Si Pt Si Pt Pt Si Si Pt Pt Si Si Pt Pt Si Pt Si Pt Si Pt Pt Si Pt Si Pt Si Pt Pt Si Si Pt Pt Si Si Pt Pt Si Pt Si Pt Si Pt Pt Si Pt Si Pt Si Pt Pt Si Si Pt Pt Si Si Pt Pt Si Pt Si Pt Si Pt Pt Si Pt Si Pt Si Pt Pt Si Si Pt Pt Si Si Pt Pt Si Pt Si La Ni Ni La Ni Ni La Ni Ni La Ni Ni La Ni Ni La Ni Ni La Ni Ni La Ni Ni La Ni Ni La Ni Ni La Ni Ni La Ni Ni La Ni Ni La Ni Ni La Ni Ni La Ni Ni La Ni Ni La Ni Ni La Ni Ni La Ni Ni La Ni Ni La Ni Ni La Ni Ni La Ni Ni La Ni Ni La Ni Ni La Ni Ni La Ni Ni La Ni Ni La Ni Ni La Ni Ni La Ni Ni La Ni Ni La Ni Ni La Ni Ni", "substrate_atoms": 132, "positions_from_the_learned_potential_A": [[-11.43, 8.81, 6.61], [-13.18, 10.35, 6.6], [-13.19, 6.5, 7.04], [-11.43, 10.96, 8.56], [-11.43, 7.12, 8.61], [-13.19, 8.68, 8.91], [-13.19, 10.62, 10.26], [-14.95, 6.0, 11.07], [-13.19, 7.86, 11.11], [-13.19, 10.45, 12.66], [-11.43, 8.12, 12.74], [-14.95, 5.73, 13.57], [-13.19, 8.8, 14.43], [-13.15, 11.13, 15.39], [-11.43, 7.39, 15.44], [-11.41, 9.75, 16.48], [-13.1, 6.56, 17.23], [-13.21, 10.49, 18.13], [-11.39, 8.06, 18.15], [-11.48, 11.04, 19.69], [-13.27, 6.55, 19.77], [-12.92, 8.98, 20.0], [-7.91, 8.81, 6.61], [-9.67, 10.35, 6.6], [-9.67, 6.5, 7.04], [-11.43, 4.78, 8.56], [-7.91, 7.12, 8.61], [-9.67, 8.68, 8.91], [-9.67, 10.62, 10.26], [-11.44, 6.0, 11.07], [-9.67, 7.86, 11.11], [-9.67, 10.45, 12.66], [-7.92, 8.12, 12.74], [-11.43, 5.73, 13.57], [-9.67, 8.8, 14.43], [-13.16, 4.91, 15.44], [-7.93, 7.36, 15.42], [-7.9, 9.66, 16.42], [-9.64, 6.55, 17.36], [-9.58, 10.35, 18.24], [-7.93, 8.02, 18.15], [-11.42, 4.99, 20.01], [-9.56, 6.57, 19.92], [-10.05, 8.89, 20.22], [-4.39, 8.81, 6.61], [-9.67, 4.18, 6.6], [-6.15, 6.5, 7.04], [-7.92, 4.78, 8.56], [-4.39, 7.12, 8.61], [-6.15, 8.68, 8.91], [-9.67, 4.45, 10.26], [-7.92, 6.0, 11.07], [-6.16, 7.86, 11.11], [-9.67, 4.27, 12.66], [-4.4, 8.12, 12.74], [-7.92, 5.73, 13.57], [-6.16, 8.8, 14.43], [-9.65, 4.91, 15.46], [-4.41, 7.4, 15.44], [-7.92, 3.56, 16.54], [-6.22, 6.54, 17.32], [-9.9, 4.26, 18.28], [-4.48, 8.02, 18.17], [-8.01, 4.37, 19.75], [-6.35, 6.36, 19.76], [-4.5, 7.7, 20.58], [-4.39, 2.64, 6.61], [-6.15, 4.18, 6.6], [-2.63, 6.5, 7.04], [-4.4, 4.78, 8.56], [-0.87, 7.12, 8.61], [-6.15, 2.51, 8.91], [-6.16, 4.45, 10.26], [-4.4, 6.0, 11.07], [-2.64, 7.86, 11.11], [-6.16, 4.27, 12.66], [-4.4, 1.94, 12.74], [-4.4, 5.73, 13.57], [-6.16, 2.62, 14.43], [-6.2, 4.94, 15.43], [-0.9, 7.37, 15.4], [-4.45, 3.54, 16.37], [-2.67, 6.6, 17.32], [-6.11, 4.1, 18.22], [-4.4, 1.88, 18.06], [-4.32, 5.0, 20.07], [-2.41, 6.41, 19.81], [-3.52, 2.62, 20.2], [-14.94, 8.81, 6.61], [0.89, 4.18, 6.6], [-16.71, 6.5, 7.04], [2.64, 4.78, 8.56], [-14.95, 7.12, 8.61], [0.88, 2.51, 8.91], [0.88, 4.45, 10.26], [2.64, 6.0, 11.07], [0.88, 1.69, 11.11], [0.88, 4.27, 12.66], [-14.95, 8.12, 12.74], [2.64, 5.73, 13.57], [0.88, 2.62, 14.43], [0.82, 4.94, 15.45], [-14.95, 7.36, 15.36], [-14.92, 9.75, 16.26], [-16.65, 6.66, 17.21], [1.36, 4.3, 18.19], [-14.76, 8.11, 17.93], [-15.6, 9.01, 19.98], [-16.51, 6.75, 19.65], [-15.05, 6.34, 21.76], [-0.87, 2.64, 6.61], [-2.63, 4.18, 6.6], [0.89, 6.5, 7.04], [-0.88, 4.78, 8.56], [-0.87, 0.95, 8.61], [-2.63, 2.51, 8.91], [-2.64, 4.45, 10.26], [-0.88, 6.0, 11.07], [-2.64, 1.69, 11.11], [-2.64, 4.27, 12.66], [-0.88, 1.94, 12.74], [-0.88, 5.73, 13.57], [-2.64, 2.62, 14.43], [-2.68, 4.95, 15.43], [-0.9, 1.21, 15.41], [-0.93, 3.58, 16.42], [0.9, 6.6, 17.31], [-2.76, 4.16, 18.19], [-0.85, 1.91, 18.07], [-0.71, 4.49, 19.36], [0.62, 6.44, 19.78], [-0.65, 2.3, 20.43], [-2.86, 1.45, 33.72], [-16.03, 6.08, 32.62], [2.56, 5.46, 32.61], [-0.4, 2.06, 31.82], [-3.21, 2.64, 30.93], [0.99, 6.43, 30.93], [-13.76, 11.95, 29.98], [-1.63, 1.76, 29.08], [0.83, 2.37, 29.08], [1.37, 5.15, 28.16], [-0.04, 0.83, 27.25], [-0.75, 3.3, 27.24], [-2.8, 1.45, 26.31], [-15.98, 6.08, 25.52], [2.55, 5.42, 25.4], [-0.33, 1.75, 24.29], [-3.33, 2.69, 23.77], [0.88, 6.3, 23.64], [2.74, 5.35, 21.47], [-2.15, 1.8, 21.9], [1.06, 2.07, 21.89], [-9.2, 5.16, 33.72], [-4.77, 3.61, 32.62], [-7.29, 2.99, 32.61], [-6.74, 5.77, 31.82], [-9.54, 6.34, 30.93], [-8.86, 3.96, 30.93], [-6.02, 3.31, 29.98], [-7.96, 5.46, 29.08], [-5.51, 6.08, 29.08], [-4.97, 8.86, 28.16], [-6.37, 4.54, 27.25], [-7.08, 7.01, 27.24], [-9.21, 5.16, 26.31], [-4.85, 3.61, 25.49], [-7.26, 3.04, 25.44], [-6.77, 5.84, 24.4], [-9.35, 6.47, 23.65], [-8.81, 3.92, 23.65], [-6.03, 3.32, 22.01], [-7.96, 5.43, 21.77], [-5.37, 6.01, 22.06], [-4.27, 6.39, 33.72], [0.16, 4.85, 32.62], [-2.37, 4.23, 32.61], [-1.81, 7.0, 31.82], [-4.61, 7.58, 30.93], [-3.93, 5.2, 30.93], [-1.1, 4.54, 29.98], [-3.03, 6.7, 29.08], [-0.58, 7.31, 29.08], [-3.56, 3.92, 28.16], [-1.45, 5.77, 27.25], [-5.67, 2.07, 27.24], [-4.31, 6.38, 26.33], [0.06, 4.75, 25.39], [-2.3, 4.18, 25.44], [-1.84, 7.09, 24.55], [-4.71, 7.74, 23.73], [-3.96, 5.1, 23.81], [-1.33, 4.55, 22.34], [-3.2, 6.73, 22.18], [-0.83, 7.3, 21.86], [-15.53, 8.86, 33.72], [-11.1, 7.32, 32.62], [-13.63, 6.7, 32.61], [-13.07, 9.47, 31.82], [1.72, 3.87, 30.93], [-15.19, 7.67, 30.93], [-12.36, 7.01, 29.98], [-14.29, 9.17, 29.08], [-11.84, 9.78, 29.08], [-14.82, 6.39, 28.16], [-12.7, 8.24, 27.25], [-13.41, 10.71, 27.24], [-15.51, 8.87, 26.3], [-11.11, 7.36, 25.4], [-13.48, 6.72, 25.44], [-13.09, 9.79, 24.27], [1.6, 3.82, 23.65], [-15.02, 7.54, 23.74], [-11.78, 7.14, 22.43], [-14.18, 8.74, 21.79], [-11.67, 9.96, 21.66], [-10.6, 10.1, 33.72], [-6.18, 8.55, 32.62], [-8.7, 7.93, 32.61], [-11.66, 4.53, 31.82], [-14.46, 5.11, 30.93], [-10.26, 8.9, 30.93], [-7.43, 8.24, 29.98], [-9.37, 10.4, 29.08], [-10.43, 4.84, 29.08], [-9.89, 7.62, 28.16], [-7.78, 9.48, 27.25], [-12.01, 5.77, 27.24], [-10.6, 10.07, 26.32], [-6.23, 8.59, 25.45], [-8.62, 7.99, 25.42], [-11.63, 4.46, 24.38], [-14.39, 5.24, 23.62], [-10.13, 8.96, 23.6], [-7.39, 8.33, 21.81], [-9.39, 10.6, 21.66], [-10.25, 4.9, 21.92]], "relaxed_positions_A": [[-11.43, 8.81, 6.61], [-13.18, 10.35, 6.6], [-13.19, 6.5, 7.04], [-11.43, 10.96, 8.56], [-11.43, 7.12, 8.61], [-13.19, 8.68, 8.91], [-13.19, 10.62, 10.26], [-14.95, 6.0, 11.07], [-13.19, 7.86, 11.11], [-13.19, 10.45, 12.66], [-11.43, 8.12, 12.74], [-14.95, 5.73, 13.57], [-13.19, 8.8, 14.43], [-13.15, 11.14, 15.4], [-11.41, 7.37, 15.43], [-11.41, 9.75, 16.46], [-13.1, 6.57, 17.22], [-13.21, 10.48, 18.13], [-11.4, 8.06, 18.13], [-11.47, 11.01, 19.67], [-13.28, 6.54, 19.76], [-12.97, 8.97, 20.02], [-7.91, 8.81, 6.61], [-9.67, 10.35, 6.6], [-9.67, 6.5, 7.04], [-11.43, 4.78, 8.56], [-7.91, 7.12, 8.61], [-9.67, 8.68, 8.91], [-9.67, 10.62, 10.26], [-11.44, 6.0, 11.07], [-9.67, 7.86, 11.11], [-9.67, 10.45, 12.66], [-7.92, 8.12, 12.74], [-11.43, 5.73, 13.57], [-9.67, 8.8, 14.43], [-13.17, 4.92, 15.43], [-7.91, 7.36, 15.4], [-7.89, 9.67, 16.42], [-9.65, 6.55, 17.35], [-9.6, 10.35, 18.2], [-7.93, 8.0, 18.11], [-11.42, 5.0, 20.0], [-9.55, 6.57, 19.9], [-9.97, 8.9, 20.18], [-4.39, 8.81, 6.61], [-9.67, 4.18, 6.6], [-6.15, 6.5, 7.04], [-7.92, 4.78, 8.56], [-4.39, 7.12, 8.61], [-6.15, 8.68, 8.91], [-9.67, 4.45, 10.26], [-7.92, 6.0, 11.07], [-6.16, 7.86, 11.11], [-9.67, 4.27, 12.66], [-4.4, 8.12, 12.74], [-7.92, 5.73, 13.57], [-6.16, 8.8, 14.43], [-9.65, 4.91, 15.47], [-4.39, 7.38, 15.43], [-7.91, 3.56, 16.53], [-6.21, 6.55, 17.31], [-9.88, 4.25, 18.29], [-4.46, 8.02, 18.15], [-8.0, 4.36, 19.76], [-6.34, 6.39, 19.77], [-4.49, 7.76, 20.56], [-4.39, 2.64, 6.61], [-6.15, 4.18, 6.6], [-2.63, 6.5, 7.04], [-4.4, 4.78, 8.56], [-0.87, 7.12, 8.61], [-6.15, 2.51, 8.91], [-6.16, 4.45, 10.26], [-4.4, 6.0, 11.07], [-2.64, 7.86, 11.11], [-6.16, 4.27, 12.66], [-4.4, 1.94, 12.74], [-4.4, 5.73, 13.57], [-6.16, 2.62, 14.43], [-6.2, 4.93, 15.43], [-0.89, 7.37, 15.38], [-4.42, 3.56, 16.37], [-2.68, 6.61, 17.3], [-6.08, 4.15, 18.21], [-4.41, 1.88, 18.02], [-4.32, 4.99, 20.06], [-2.43, 6.46, 19.83], [-3.64, 2.58, 20.22], [-14.94, 8.81, 6.61], [0.89, 4.18, 6.6], [-16.71, 6.5, 7.04], [2.64, 4.78, 8.56], [-14.95, 7.12, 8.61], [0.88, 2.51, 8.91], [0.88, 4.45, 10.26], [2.64, 6.0, 11.07], [0.88, 1.69, 11.11], [0.88, 4.27, 12.66], [-14.95, 8.12, 12.74], [2.64, 5.73, 13.57], [0.88, 2.62, 14.43], [0.84, 4.95, 15.45], [-14.93, 7.36, 15.35], [-14.91, 9.76, 16.27], [-16.68, 6.67, 17.22], [1.32, 4.28, 18.19], [-14.8, 8.1, 17.93], [-15.59, 9.04, 19.99], [-16.5, 6.72, 19.7], [-15.02, 6.37, 21.77], [-0.87, 2.64, 6.61], [-2.63, 4.18, 6.6], [0.89, 6.5, 7.04], [-0.88, 4.78, 8.56], [-0.87, 0.95, 8.61], [-2.63, 2.51, 8.91], [-2.64, 4.45, 10.26], [-0.88, 6.0, 11.07], [-2.64, 1.69, 11.11], [-2.64, 4.27, 12.66], [-0.88, 1.94, 12.74], [-0.88, 5.73, 13.57], [-2.64, 2.62, 14.43], [-2.65, 4.94, 15.44], [-0.87, 1.2, 15.41], [-0.89, 3.6, 16.46], [0.91, 6.61, 17.29], [-2.79, 4.18, 18.21], [-0.87, 1.91, 18.08], [-0.74, 4.5, 19.42], [0.63, 6.46, 19.77], [-0.67, 2.3, 20.46], [-2.88, 1.47, 33.76], [-16.04, 6.1, 32.66], [2.54, 5.47, 32.65], [-0.42, 2.08, 31.86], [-3.22, 2.65, 30.97], [0.98, 6.45, 30.97], [-13.78, 11.96, 30.02], [-1.64, 1.77, 29.12], [0.81, 2.39, 29.12], [1.35, 5.16, 28.2], [-0.05, 0.84, 27.29], [-0.76, 3.32, 27.28], [-2.8, 1.46, 26.35], [-16.03, 6.11, 25.52], [2.56, 5.45, 25.43], [-0.33, 1.82, 24.3], [-3.33, 2.72, 23.79], [0.85, 6.29, 23.67], [2.74, 5.4, 21.55], [-2.21, 1.78, 21.9], [1.07, 2.08, 21.87], [-9.21, 5.17, 33.76], [-4.78, 3.63, 32.66], [-7.31, 3.0, 32.65], [-6.75, 5.78, 31.86], [-9.55, 6.36, 30.97], [-8.87, 3.98, 30.97], [-6.04, 3.32, 30.02], [-7.97, 5.47, 29.12], [-5.52, 6.09, 29.12], [-4.98, 8.87, 28.2], [-6.39, 4.55, 27.29], [-7.09, 7.02, 27.28], [-9.23, 5.17, 26.35], [-4.87, 3.63, 25.52], [-7.27, 3.06, 25.48], [-6.79, 5.88, 24.43], [-9.35, 6.52, 23.67], [-8.84, 3.93, 23.69], [-6.08, 3.38, 22.04], [-7.97, 5.5, 21.8], [-5.37, 6.05, 22.08], [-4.28, 6.4, 33.76], [0.14, 4.86, 32.66], [-2.38, 4.24, 32.65], [-1.83, 7.02, 31.86], [-4.63, 7.59, 30.97], [-3.94, 5.21, 30.97], [-1.11, 4.55, 30.02], [-3.05, 6.71, 29.12], [-0.59, 7.33, 29.12], [-3.57, 3.93, 28.2], [-1.46, 5.78, 27.29], [-5.69, 2.08, 27.28], [-4.31, 6.4, 26.37], [0.05, 4.77, 25.44], [-2.33, 4.21, 25.49], [-1.85, 7.11, 24.56], [-4.72, 7.77, 23.76], [-3.97, 5.11, 23.84], [-1.41, 4.55, 22.36], [-3.23, 6.76, 22.21], [-0.85, 7.27, 21.88], [-15.54, 8.87, 33.76], [-11.11, 7.33, 32.66], [-13.64, 6.71, 32.65], [-13.08, 9.48, 31.86], [1.71, 3.89, 30.97], [-15.2, 7.68, 30.97], [-12.37, 7.02, 30.02], [-14.31, 9.18, 29.12], [-11.85, 9.8, 29.12], [-14.83, 6.4, 28.2], [-12.72, 8.25, 27.29], [-13.43, 10.73, 27.28], [-15.51, 8.88, 26.34], [-11.11, 7.38, 25.43], [-13.48, 6.73, 25.47], [-13.1, 9.75, 24.32], [1.58, 3.83, 23.68], [-15.02, 7.54, 23.74], [-11.76, 7.2, 22.38], [-14.21, 8.87, 21.84], [-11.64, 9.95, 21.65], [-10.62, 10.11, 33.76], [-6.19, 8.57, 32.66], [-8.72, 7.94, 32.65], [-11.68, 4.55, 31.86], [-14.48, 5.12, 30.97], [-10.28, 8.92, 30.97], [-7.44, 8.26, 30.02], [-9.38, 10.41, 29.12], [-10.44, 4.86, 29.12], [-9.91, 7.63, 28.2], [-7.79, 9.49, 27.29], [-12.02, 5.79, 27.28], [-10.6, 10.1, 26.36], [-6.24, 8.61, 25.48], [-8.63, 8.0, 25.47], [-11.66, 4.49, 24.4], [-14.41, 5.24, 23.63], [-10.11, 8.97, 23.65], [-7.34, 8.37, 21.83], [-9.38, 10.6, 21.68], [-10.25, 4.95, 21.95]], "largest_force_eV_per_A": 0.03}, "notes_on_the_results": {"warnings": ["The joined cell has rearranged, moving an atom of Si in Pt₆Si₅ by 2.3 Å and an atom of La in LaNi₂ by 1.6 Å, and another search could end elsewhere."]}, "run_times": ["structure search with the learned potential PET-MAD and D3 (237 atoms): 1,007 s on 16 vCPUs (AMD EPYC).", "r²SCAN+rVV10 relaxation of a slab in our DFT code, 6 runs (105 to 237 atoms): 309 to 3,117 s each on 16 vCPUs (Intel Xeon).", "r²SCAN+rVV10 single point of a slab in our DFT code, 3 runs (237 atoms): 573 to 704 s each on 60 vCPUs (Intel Xeon).", "r²SCAN+rVV10 single point of a slab in our DFT code, 3 runs (105 to 132 atoms): 213 to 371 s each on 16 vCPUs (AMD EPYC, Intel Xeon).", "r²SCAN+rVV10 relaxation of a slab in our DFT code (105 atoms): 4,216 s on 16 vCPUs (Intel Xeon).", "r²SCAN+rVV10 relaxation of a slab in our DFT code (105 atoms): 1,875 s on 16 vCPUs (Intel Xeon).", "r²SCAN+rVV10 single point of a slab in our DFT code (105 atoms): 2,303 s on 16 vCPUs (Intel Xeon)."]}